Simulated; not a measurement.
{"formula": "Bi5S7", "space_group": "C2/m", "property": "pair of antisites", "of": {"defect": "Bi and S on each other's sites", "charge": 0}, "method": {"name": "r²SCAN+rVV10 supercell, relaxed in a fixed cell", "program": "dft", "known_error": "It wasn't checked against measurement; in our tests larger cells changed it by up to 0.52 eV, and may change it by more where the two atoms aren't neighbours or leave their sites."}, "notes": ["An element's sites are numbered in the order in which the structure lists them.", "The values leave out spin–orbit coupling."], "structure": {"cell": {"a": 13.099, "b": 4.137, "c": 11.818, "beta": 105.68}, "sites": [["Bi", "2a", 0, 0, 0], ["Bi", "4i", 0.1194, 0, 0.4348], ["Bi", "4i", 0.3113, 0, 0.1769], ["S", "2d", 0, 0.5, 0.5], ["S", "4i", 0.0476, 0, 0.784], ["S", "4i", 0.2695, 0, 0.6454], ["S", "4i", 0.3433, 0, 0.9571]], "relaxed_in": "r²SCAN+rVV10", "starting_structure": "a calculated one from the Alexandria database"}, "values": {"energy_to_exchange_two_nearby_atoms_eV": null}, "ground_state": {"method": "r²SCAN+rVV10", "program": "dft", "energy_above_hull_meV_per_atom": 69, "magnetic_order": "none"}, "notes_on_the_results": {"notes": ["Its energy isn't settled. Of the 30 atoms over 5.1 Å away, it moves 2 by more than the 0.5 Å that is allowed. The largest such move is S's 0.62 Å, so the supercell may be too small for it, or the crystal unstable. The crystal itself has a lower form, into which the defect lets it relax. With both atoms back on their own sites, the supercell of 60 atoms relaxes to 8 meV per atom under the crystal, or 0.47 eV in all. There Bi has moved furthest, by 1.22 Å, and to within 0.1 Å the space group is Cm. In a metal, so small a gain may come from the sampling of k-points. In a supercell of 60 atoms that repeats every 11.8 Å, the calculation gave 0.14 eV for the exchange of Bi1–S2 (2.79 Å). The swap is set against the supercell relaxed without it, which lies 0.47 eV under the undistorted crystal. A lone swap's energy in this crystal may be very different, so nothing here counts as a value. A learned potential (PET-OMat) gave DFT its first guess."]}, "run_times": {"this_property": ["The learned potential PET-OMat, relaxations of a supercell with an antisite pair (60 atoms, 14 defect positions): 3.0 min on 16 vCPUs (AMD EPYC).", "r²SCAN+rVV10 relaxation in a fixed cell, 19 runs (60 atoms, 18 k-points): from 76 s (9 steps) to 4.0 min (13 steps) on 16 vCPUs (Intel Xeon), summing to 45 min.", "r²SCAN+rVV10 single point, 4 runs: from 45 s (12 atoms, 480 k-points) to 6.0 min (60 atoms, 96 k-points) on 16 vCPUs (Intel Xeon), summing to 13 min.", "r²SCAN+rVV10 single point (12 atoms, 90 k-points): 16 s on 4 vCPUs (Intel Xeon).", "Together these used 16 vCPU-hours.", "Its runs, timed or not, include those on the perfect crystal."]}}